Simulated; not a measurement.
{"formula": "MnFe2SnN", "space_group": "P4/mmm", "property": "Bader charges", "method": {"name": "r²SCAN, with Bader's analysis of the density", "program": "our DFT code", "known_error": "In our tests on over 100 crystals, our DFT code's and VASP's mean charges of an element differed by 0.01 e in the median, and by about 0.3 e at most, in perchlorates, where our DFT code's match a calculation with all the electrons."}, "notes": ["A Bader charge is not an oxidation state: in a salt it's usually smaller, and in an alloy it also counts how the atoms share the space.", "Our own script averages the atoms' charges, and gives any maximum of the density on a bond between two like atoms of a non-metal or metalloid to those atoms.", "Electrons between the atoms, as in an electride, count as an atom's unless the density has a maximum there.", "The values leave out spin–orbit coupling.", "The remaining notes are on the crystal's structure and ground state.", "r²SCAN can give a metal moments that are too large, or that the real one lacks, and can choose the wrong order.", "r²SCAN puts the magnetic metals Cr, Fe and Co too low in energy beside many of their compounds, so this crystal's energy above the hull may be too high."], "values": {"mean_charges_e": {"Mn": 0.78, "Fe": 0.55, "Sn": -0.31, "N": -1.57}, "mean_basin_volumes_Å3": {"Mn": 10.8, "Fe": 11.3, "Sn": 20.5, "N": 9.5}}, "structure": {"cell": {"a": 3.923, "c": 4.122}, "sites": [["Mn", "1a", 0, 0, 0], ["Fe", "2e", 0, 0.5, 0.5], ["Sn", "1c", 0.5, 0.5, 0], ["N", "1b", 0, 0, 0.5]], "relaxed_in": "r²SCAN", "starting_structure": "a calculated one from the Alexandria database"}, "ground_state": {"method": "r²SCAN", "program": "our DFT code", "energy_above_hull_meV_per_atom": 165, "magnetic_order": "ferrimagnetic"}, "run_times": {"this_property": ["Our DFT code, r²SCAN single point with Bader charges (5 atoms, 1,296 k-points, spin-polarised): 2.6 min on 4 vCPUs (AMD EPYC)."]}}